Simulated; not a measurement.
{"formula": "Y5CoRh4", "space_group": "P4/mmm", "property": "optical response and colour of a metal", "method": {"name": "r²SCAN", "program": "dft", "known_error": "In our tests on 21 metals, its reflectance near 633 nm missed the measured one by 4 percentage points in the median, but by 19 to 28 in copper, TiN and AuAl₂, and in an earlier test by 38 in VN."}, "notes": ["The spectrum is that of independent particles, without local fields or spin–orbit coupling. The free electrons' damping isn't calculated, but taken as 0.1 eV. The transitions between bands are smeared by 0.1 eV, and their lifetimes, which would smooth peaks and dips, are left out.", "A reflectance is a flat surface's at normal incidence, and the colour is that of its mirror reflection in daylight. They and ε are means over polarisations. The film is free-standing and has that mean ε, and the sunlight is AM1.5G. The sphere is far smaller than the wavelength, and a value for a range is a mean over photon energy.", "These are the figures of the magnetic order that is given, and can change much with that order. The plasma energy and colour can be far off if the moments are false.", "The lowest plasmon is taken as the first energy at which ε₁ rises through zero with an ε₂ under 2, or under 5 if that zero is sharp. The strongest peak of energy loss can lie far higher. Over 8 eV ε₁ often grazes zero, so the plasmon can be many eV wide, and another zero could have counted. Its energy hasn't been tested against measurement.", "The remaining notes are on the crystal's structure and ground state.", "r²SCAN puts the magnetic metals Cr, Fe and Co too low in energy beside many of their compounds, so one that has been made can seem unstable, most of all where that element is among its competing phases.", "r²SCAN can give a metal moments that are too large, or that the real one lacks, and can choose the wrong order."], "structure": {"cell": {"a": 3.409, "c": 17.108}, "sites": [["Y", "1a", 0, 0, 0], ["Y", "2g", 0, 0, 0.2008], ["Y", "2g", 0, 0, 0.401], ["Co", "1d", 0.5, 0.5, 0.5], ["Rh", "2h", 0.5, 0.5, 0.1004], ["Rh", "2h", 0.5, 0.5, 0.3]], "relaxed_in": "r²SCAN", "starting_structure": "a calculated one from the Alexandria database"}, "values": {"unscreened_plasma_energy_of_free_electrons_eV": 3.63, "least_unscreened_plasma_energy_over_polarisations_eV": 3.57, "polarisation_of_plasmon_and_onset": "none, as they are those of the mean ε", "lowest_plasmon_eV": 10.48, "interband_onset_eV": null, "reflectance_percent": {"450 nm": 38, "550 nm": 43, "633 nm": 53, "650 nm": 54}, "permittivity_at_633_nm": {"ε1": -3.9, "ε2": 11}, "interband_ε2": {"0.5 eV": 73, "0.75 eV": 50, "1 eV": 34, "1.25 eV": 24, "1.5 eV": 18, "2 eV": 11, "3 eV": 10, "5 eV": 9.0}, "plasmonic_quality_−ε1/ε2_at_633_nm": 0.35, "colour_CIELAB": {"L*": 72, "a*": 6, "b*": 7, "C*": 9}, "sunlight_absorbed_by_an_opaque_piece_percent": 42, "daylight_through_a_10_nm_film_percent": 41, "width_of_hyperbolic_range_eV": 0.0, "absorption_of_a_small_sphere_in_water_um2_per_um3": {"400 to 700 nm": 21, "700 to 1350 nm": 6.4}, "mean_interband_ε2_from_800_to_2500_nm": 37}, "ground_state": {"method": "r²SCAN", "program": "dft", "energy_above_hull_meV_per_atom": 17, "magnetic_order": "ferromagnetic"}, "notes_on_the_results": {"notes": ["The free electrons' plasma energy is 3.63 eV (3.6 across c and 3.7 along c). The mean ε₁ first rises through zero at 2.32 eV, but with an ε₂ of 9.5 that is too damped to count as a plasmon. The lowest zero that is sharp, or has little loss, is the plasmon at 10.48 eV.", "Up to 8 eV, the mean ε₂ of the transitions between bands has a local peak of 11 at 4.4 eV. It is already over 1 at 0.3 eV, the lowest energy that is looked at, so no onset is given. A clear window, in which it stays under 1 just above the plasmon, is looked for only where the plasmon lies under 5 eV.", "At 633 nm, depending on the polarisation, it reflects 51% across c and 57% along c, a contrast of 6 points.", "The absorption of a small sphere of it in water has no strong, clear peak between 0.5 and 5 eV, but rises to 56 μm² per μm³ by 5 eV. The sphere's plasmon needs ε₁ near −3.5 and a small ε₂.", "From 2.26 eV to 2.47 eV, ε₁ is negative for one polarisation and positive for another, and that is the widest of several such stretches. But to count as hyperbolic it has to be larger in size than ε₂ in both, and no such range is 0.05 eV wide. Within that stretch it comes nearest at 2.35 eV, where ε is 0.83 + 9.3i across c and −0.80 + 9.7i along c."]}, "run_times": {"this_property": ["r²SCAN single point with independent-particle optics (10 atoms, 800 k-points, 400-point k-mesh for the optics, 181 bands, k·p interpolation between the k-points, spin-polarised): 1.8 min on 16 vCPUs (AMD EPYC)."]}}